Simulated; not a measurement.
{"formula": "MgRh2IrO6", "space_group": "R3", "property": "band gap", "method": {"name": "HSE06, without phonons or spin–orbit coupling", "program": "The DFT code (and the DFT code for the ground state's spin–orbit coupling)", "known_error": "In our one test on a magnet of a 4d or 5d metal HSE06's gap was about 2 eV wider than the measured one, and in 44 magnetic insulators of 3d metals it missed by 0.7 eV on average."}, "notes": ["Whether the gap is direct is judged in the zone of the magnetic cell, which is twice as large as the crystal's primitive cell and folds its bands.", "Spin–orbit coupling, which is left out, may change this gap.", "An atomic sphere holds only a third to three quarters of a 4d or 5d ion's spin.", "The remaining notes are on the crystal's structure and ground state.", "The magnetic orders were compared without spin–orbit coupling, which is strong on Ir, and can change which is lowest.", "r²SCAN can choose the wrong magnetic order, or give one to a crystal that really has none."], "caution": "Some of these results are doubtful; see the notes after them.", "structure": {"cell": {"a": 5.166, "c": 13.683}, "sites": [["Mg", "3a", 0, 0, 0], ["Rh", "3a", 0, 0, 0.2], ["Rh", "3a", 0, 0, 0.7048], ["Ir", "3a", 0, 0, 0.511], ["O", "9b", 0.0069, 0.3135, 0.1061], ["O", "9b", 0.0289, 0.6674, 0.2701]], "relaxed_in": "r²SCAN", "starting_structure": "a calculated one from the Alexandria database"}, "values": {"band_gap_eV": 1.78, "gap_type": "indirect", "least_direct_gap_eV": 1.81, "band_gap_with_spin_orbit_eV": null, "sizes_of_the_largest_moments_within_atomic_spheres_μB": {"Ir": 0.5}}, "ground_state": {"method": "r²SCAN", "program": "The DFT code, and the DFT code for spin–orbit coupling, in r²SCAN's locally collinear form", "energy_above_hull_meV_per_atom": 65, "band_gap_eV": 0.54, "band_gap_with_spin_orbit_eV": 0.46, "magnetic_order": "antiferromagnetic"}, "notes_on_the_results": {"notes": ["HSE06 can hold up moments and open a false gap in a compound of a 4d or 5d metal that is really a metal, as many ruthenates and molybdates are.", "HSE06 with spin–orbit coupling isn't set up here for magnets. The change that the coupling makes in r²SCAN would leave a gap of 1.70 eV, but what it does to this partly filled shell there needn't hold in HSE06.", "The remaining notes are on the crystal's structure and ground state.", "The two runs' gaps are 0.47 eV with the coupling and 0.55 eV without it, and the gap that is given adds that change to the ground state's own.", "With spin–orbit coupling, Ir's spin density can point many ways within each atom, and r²SCAN has no unique form for that. The run with it takes the locally collinear form, which follows the spin's direction at each point. The gap and Ir's spin can depend strongly on that choice, and on the code. The projected form, which is the DFT code's default and takes only the spin along one axis, tends to give narrower gaps, and the multicollinear form wider ones. None is known to be the most accurate."]}, "run_times": {"this_property": ["HSE06 single point with band energies (20 atoms, 32 k-points, bands at 3 k-points, spin-polarised): 3.0 min on 16 vCPUs (Intel Xeon)."]}}